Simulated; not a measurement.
{"formula": "PtZn2Ga", "space_group": "C2/m", "property": "optical response and colour of a metal", "method": {"name": "r²SCAN", "program": "dft", "known_error": "In our tests on 21 metals, its reflectance near 633 nm missed the measured one by 4 percentage points in the median, but by 19 to 28 in copper, TiN and AuAl₂, and in an earlier test by 38 in VN."}, "notes": ["The spectrum is that of independent particles, without local fields or spin–orbit coupling. The free electrons' damping isn't calculated, but taken as 0.1 eV. The transitions between bands are smeared by 0.1 eV, and their lifetimes, which would smooth peaks and dips, are left out.", "A reflectance is a flat surface's at normal incidence, and the colour is that of its mirror reflection in daylight. They and ε are means over polarisations. The film is free-standing and has that mean ε, and the sunlight is AM1.5G. The sphere is far smaller than the wavelength, and a value for a range is a mean over photon energy. The dip is the lowest clear local minimum from 390 to 750 nm, and its place is only rough.", "The lowest plasmon is taken as the first energy at which ε₁ rises through zero with an ε₂ under 2, or under 5 if that zero is sharp. The strongest peak of energy loss can lie far higher. Over 8 eV ε₁ often grazes zero, so the plasmon can be many eV wide, and another zero could have counted. Its energy hasn't been tested against measurement."], "structure": {"cell": {"a": 9.296, "b": 4.24, "c": 7.756, "beta": 125.74}, "sites": [["Pt", "4i", 0.3238, 0, 0.287], ["Zn", "2a", 0, 0, 0], ["Zn", "2c", 0, 0, 0.5], ["Zn", "4i", 0.3527, 0, 0.6394], ["Ga", "4i", 0.3153, 0, 0.9501]], "relaxed_in": "r²SCAN", "starting_structure": "a calculated one from the Alexandria database"}, "values": {"unscreened_plasma_energy_of_free_electrons_eV": 5.77, "least_unscreened_plasma_energy_over_polarisations_eV": 4.55, "polarisation_of_plasmon_and_onset": "in the direction in which the crystal conducts best", "lowest_plasmon_eV": 14.35, "interband_onset_eV": null, "reflectance_percent": {"450 nm": 54, "550 nm": 52, "633 nm": 51, "650 nm": 51}, "permittivity_at_633_nm": {"ε1": 2.6, "ε2": 19}, "dip_in_reflectance": {"wavelength_nm": 600, "reflectance_percent": 50}, "interband_ε2": {"0.5 eV": 29, "0.75 eV": 20, "1 eV": 22, "1.25 eV": 23, "1.5 eV": 18, "2 eV": 18, "3 eV": 18, "5 eV": 7.3}, "colour_CIELAB": {"L*": 77, "a*": 0, "b*": -2, "C*": 2}, "sunlight_absorbed_by_an_opaque_piece_percent": 41, "daylight_through_a_10_nm_film_percent": 23, "width_of_hyperbolic_range_eV": 0.0, "absorption_of_a_small_sphere_in_water_um2_per_um3": {"400 to 700 nm": 13, "700 to 1350 nm": 6.4}, "mean_interband_ε2_from_800_to_2500_nm": 22}, "ground_state": {"method": "r²SCAN", "program": "dft", "energy_above_hull_meV_per_atom": 67, "magnetic_order": "none"}, "notes_on_the_results": {"notes": ["The free electrons' plasma energy is 5.77 eV (6.6 along b, 6.0 nearly perpendicular to the ab plane and 4.6 at 9° from a). The plasmon is given for light polarised in the direction in which the crystal conducts best. That polarisation's ε₁ first rises through zero at 1.87 eV, but with an ε₂ of 17 that is too damped to count as a plasmon. The lowest zero that is sharp, or has little loss, is the plasmon at 14.35 eV.", "Up to 8 eV, the mean ε₂ of the transitions between bands has a local peak of 24 at 1.2 eV. For light polarised in the direction in which the crystal conducts best, the ε₂ of the transitions between bands is already over 1 at 0.3 eV, the lowest energy that is looked at, so no onset is given. A clear window, in which it stays under 1 just above the plasmon, is looked for only where the plasmon lies under 5 eV.", "At 633 nm, depending on the polarisation, the reflectance runs from 47 to 53%, a contrast of 6 points.", "The absorption of a small sphere of it in water has no strong, clear peak between 0.5 and 5 eV, but rises to 72 μm² per μm³ by 5 eV. The sphere's plasmon needs ε₁ near −3.5 and a small ε₂.", "From 0.81 eV to 1.92 eV, ε₁ is negative for one polarisation and positive for another, and that is the widest of several such stretches. But to count as hyperbolic it has to be larger in size than ε₂ in both, and no such range is 0.05 eV wide. Within that stretch it comes nearest at 1.62 eV, where ε is −6.5 + 16i along b and 6.1 + 15i nearly perpendicular to the bc plane.", "The remaining notes are on the crystal's structure and ground state.", "Another structure of this formula, one from Alexandria in space group P6_3/mmc, lies 65 meV per atom below the crystal."]}, "run_times": {"this_property": ["r²SCAN single point with independent-particle optics (8 atoms, 500 k-points, 250-point k-mesh for the optics, 104 bands, k·p interpolation between the k-points): 3.4 min on 4 vCPUs (Intel Xeon)."]}}